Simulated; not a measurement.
{"formula": "La4AgIn12", "space_group": "Im-3m", "property": "orbital make-up of the electronic states", "method": {"name": "r²SCAN, with Löwdin's projections of the states", "program": "our DFT code", "known_error": "In our tests on 61 crystals, our DFT code and VASP agreed within 0.05 eV on a centre and 1 point on a share nine times in ten, but another choice of orbitals often changes a share by 10 to 60% of itself, and typically moves a centre by 0.1 eV, or by 0.3 for an early metal's d and 0.7 for a metal's p."}, "notes": ["Our DFT code projects the states on free atoms' orbitals, made orthogonal by Löwdin's method, and our own script averages over energy, so counts and shares are approximate.", "A shell's centre is the mean energy of the middle 80% of its filled states, over all its element's atoms, and its marks are the means around their 10% and 90% points. Its count includes its share of the bonds, so a formally empty shell has one too.", "Energies are from the Fermi level, and states are counted down to −12 eV, or −17 for La 5d, In 5s and In 5p. A shell may have gaps between its marks, so its centre is a mean and needn't be a level. Weight in a distant band can pull a mark far out, and the centre too.", "Densities of states are of both spins, and are converged to about 5%, except beside narrow peaks and in dips. Those at the Fermi level are averaged over about 0.1 eV, so beside a steep edge they take in its tail.", "The rest of the states lies in shells that aren't named, such as most elements' outer s, or in no orbital, as between the atoms. Most metals' empty p shells aren't projected on, so their neighbours' counts and shares take in part of that weight.", "The d shell of La is wide enough to take in part of the neighbours' states, so its weight in the filled states and at the Fermi level can be too high.", "The f shell of La is empty in the free atom, so its count is mixed in from other states, and its weight in the filled states and at the Fermi level depends much on the projection.", "These states are calculated without spin–orbit coupling, which would split In 5p."], "structure": {"cell": {"a": 9.653}, "sites": [["La", "8c", 0.25, 0.25, 0.25], ["Ag", "2a", 0, 0, 0], ["In", "12d", 0.25, 0, 0.5], ["In", "12e", 0.2937, 0, 0]], "relaxed_in": "r²SCAN", "starting_structure": "a calculated one from the Alexandria database"}, "values": {"filled_shells": {"La 5d": {"electrons_per_atom": 2.4, "centre_eV": -2.17, "lower_mark_eV": -5.9, "upper_mark_eV": -0.5}, "La 4f": {"electrons_per_atom": 0.1, "centre_eV": -1.15, "lower_mark_eV": -3.9, "upper_mark_eV": -0.1}, "Ag 4d": {"electrons_per_atom": 9.7, "centre_eV": -5.52, "lower_mark_eV": -6.1, "upper_mark_eV": -4.8}, "In 5s": {"electrons_per_atom": 1.1, "centre_eV": -5.42, "lower_mark_eV": -8.2, "upper_mark_eV": -2.1}, "In 5p": {"electrons_per_atom": 1.9, "centre_eV": -2.76, "lower_mark_eV": -6.8, "upper_mark_eV": -0.7}}, "states_at_the_fermi_level_per_eV_per_atom": 0.44, "mean_states_per_eV_per_atom_in_ranges_from_the_fermi_level": {"−1.5 to 0 eV": 0.53, "−0.3 to 0 eV": 0.3, "0 to 0.3 eV": 0.46, "0 to 1.5 eV": 0.62}, "shares_at_the_fermi_level_percent": {"In 5p": 43, "La 5d": 30, "In 5s": 15, "La 4f": 8, "Ag 4d": 1, "the rest": 4}, "states_at_the_fermi_level_per_eV_per_atom_of_its_element": {"La 5d": 0.56, "La 4f": 0.15, "Ag 4d": 0.072, "In 5s": 0.091, "In 5p": 0.27}}, "ground_state": {"method": "r²SCAN", "program": "our DFT code", "energy_above_hull_meV_per_atom": 1, "magnetic_order": "none"}, "notes_on_the_results": {"notes": ["Within 1.5 eV of the Fermi level the density of states, per eV and atom and averaged over about 0.1 eV, is highest (1.16) at the upper end of that range. Within 1.5 eV of the Fermi level it is lowest (0.26) at −0.20 eV."]}, "run_times": {"this_property": ["Our DFT code, r²SCAN single point with density of states (17 atoms, 5×5×5 k-mesh, 10×10×10 k-mesh for the density of states): 28 s on 16 vCPUs (AMD EPYC)."]}}